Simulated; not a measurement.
{"subject": "A step of wet etching: the B–O bond of [B(OH)₃–OSiH₃]⁻, attacked in water by water, helped by H₃PO₄, with 3 further water molecules", "context": "The cluster is a free molecule that stands for one site of borosilicate glass, with no lattice to hold it. The etchant is met in hot phosphoric acid. Clusters and etchants are crossed systematically, so this needn't be a workable etch, and one step's rate isn't a film's etch rate.", "cluster_smiles": "O[B-:1](O)(O)[O:2][SiH3]", "etchant_smiles": "[OH2:3].OP(O)(O)=O", "numbered_atoms": "1 is the centre, 2 leaves it, and 3 or an atom like it attacks. Protons on N, O, S and halogens are free to move, so the names are of the starting forms.", "total_charge": -1, "method": {"search": "A learned potential (OrbMol-v2), with a correction for the solvent that we fitted to DFT, searched at random for the complexes, intermediates and saddles, with protons passing directly or by way of the other molecules. It kept only paths on which the named etchant breaks the named bond, though a water may bind the centre too, and which leave the cluster's other bonds whole. So an attack by another of the molecules, on another bond or on a capping group may be faster. Most of that search ran on a quicker network that we taught to copy the potential, which then refined the lowest. All structures are closed shells, so no path by way of radicals, or of the solid's own electrons and holes, was searched.", "structures_and_vibrations": "B3LYP-D4 in PySCF, in a C-PCM continuum of water with SMD's radii (but at least 2 Å for metals), then converged the lowest candidates, followed each saddle downhill to both its ends by relaxations in short steps, and gave the vibrations, by differences of its forces. Its basis is def2-SVP on H to F, and def2-TZVP on heavier atoms without the main groups' f functions, with diffuse functions on N, chalcogens and halogens. Every structure, vibration and energy here is from DFT or beyond. ", "energies": "Final energies are single points by PySCF, in the def2-TZVPD basis with density fitting, in SMD's continuum of water at 25 °C, with SMD18's radii for Br and I and at least 2 Å for each metal. Elements past Kr have def2's scalar-relativistic core potentials, and there is no other relativity, no spin–orbit coupling and no counterpoise correction. The second continuum is C-PCM, with 1.2 times the van der Waals radii (1.32 Å for H, and at least 2.4 Å for metals) and no surface tensions. The values in a vacuum are on the same structures. There most ions with two or more negative charges don't bind their last electrons, which only the basis holds in. CCSD(T) is a composite estimate of its basis limit in a vacuum, with ωB97M-V's solvation energy added: Hartree–Fock in quadruple zeta, MP2's correlation extrapolated from triple and quadruple zeta (both by PySCF), and Psi4's DLPNO-CCSD(T) less its local MP2 in triple zeta, with its normal cut-offs, but for a tight one on pairs and looser ones on triples. The bases are jun-cc-pV(n+d)Z for H, B to F and Al to Cl, cc-pwCVnZ for the d block, and aug-cc-pwCVnZ less its highest diffuse shell for the heavier p block, with core potentials from Cu on. The d block's outer cores and the heavier p block's d shells are correlated, and other cores are frozen. On 14 small reactions of ours, the local approximation was 0.014 eV (0.6% of their mean size) from canonical CCSD(T) on average, and at most 0.04 eV (3%), and bound every complex a little too weakly.", "charges_and_bond_orders": "Charges, Wiberg's bond orders (both in intrinsic atomic orbitals) and frontier levels are ωB97M-V's in SMD. Atoms are numbered by their lines in that point's own structure, and angles are in degrees.", "free_energies": "A free energy adds to each method's energy the zero-point and thermal terms of a rigid rotor and harmonic oscillator, with Grimme's free-rotor entropy for soft modes, at 1 mol/L. Each state is the lowest arrangement that was found for it, with no symmetry number or entropy of conformers, so values are for one bond. Changes of conformer and of hydrogen bonds, the moves of protons away from an intermediate's centre or within the reactants' and products' complexes, and a metal's uptake of water are all taken to be fast.", "barriers_and_rates": "The barrier is the largest rise in free energy along the path, from the separate reactants, their complex, or any intermediate that is reached before that rise's top. B3LYP-D4, with estimated thermal terms, judges which minima off the path are so reached. But where such a minimum seemed deep enough to raise the barrier, and its way in lay within about 30 kJ/mol of that top, ωB97M-V at 25 °C settles it for all methods. Every method's barrier is along the path that is lowest by ωB97M-V, which needn't be its own lowest. Rates are Eyring's, with no tunnelling or recrossing. The continuum is that of pure water at 25 °C at every temperature, which is a rough stand-in for a hot or concentrated bath, and its own entropy is counted in the energy. Bringing molecules together costs a gas's entropy here, so a barrier from the separate reactants probably grows too fast with temperature, by roughly 15 kJ/mol in 100 K, and these rates give no reliable activation energy."}, "known_errors": "These calculations missed their check against measurements, in every method. On 31 measured rates of molecules in water, ωB97M-V's barriers are 13 kJ/mol (17%) off on average, which is over a hundredfold in rate. It orders 49 of 53 clearly different pairs of molecules' rates rightly, but its differences are about as far off as the measured ones are large. Against 19 etch rates of Si, Ge and their compounds, each taken as one site's barrier, it's 27 kJ/mol (30%) off, and orders only 16 of 21 clear pairs rightly, so it doesn't predict selectivities. Its 22 activation energies are 30 kJ/mol (51%) too low on average. No molecule tested an oxidation, fluoride's attack on Si, or any bond of Si or Ge but Si–O, and nothing tested HfO₂, ZrO₂, a low-k film or any III–V compound but AlN. For four reactions of fluoroborates, ωB97M-V's barriers are 16 kJ/mol (17%) off on average. Water's own path also runs in such a bath, so a barrier above water's doesn't mean that this etchant slows the step. In our own tests, three new searches in place of the one, with an earlier and less thorough way of following them up, moved 102 barriers by 4 kJ/mol (6%) on average, 13 of them by over 10, and by at most 26. Converging and vibrating the structures again in a triple-zeta basis on every atom moved 21 smaller cases' barriers by 1.2 kJ/mol (1.4%) on average, and by at most 4. The forces leave out the grid's response. Adding it, on a finer grid, moved 34 structures' free energies by 0.3 kJ/mol on average (0.4% of a typical barrier), and by at most 3.", "separate_reactants": {"about": "The zero of every level is the cluster alone at 1 mol/L, and the etchant together with its waters at 1 mol/L, each in the continuum.", "cluster": {"centre": "B2", "centre's_charge": 0.88, "centre's_neighbours": [{"atoms": "B2–O5", "group": "O(Si), which leaves", "length_ang": 1.493, "bond_order": 0.72, "charge": -0.94, "hydrogen_bonds_accepted": 0}, {"atoms": "B2–O1", "group": "OH", "length_ang": 1.477, "bond_order": 0.78, "charge": -0.85, "hydrogen_bonds_accepted": 0, "angle_from_the_leaving_atom": 109}, {"atoms": "B2–O3", "group": "OH", "length_ang": 1.475, "bond_order": 0.77, "charge": -0.84, "hydrogen_bonds_accepted": 0, "angle_from_the_leaving_atom": 107}, {"atoms": "B2–O4", "group": "OH", "length_ang": 1.473, "bond_order": 0.78, "charge": -0.85, "hydrogen_bonds_accepted": 0, "angle_from_the_leaving_atom": 112}], "highest_filled_eV": -9.996, "lowest_empty_eV": 0.833}, "etchant_with_its_waters": {"molecules": "H₃PO₄ + 4 H₂O", "highest_filled_eV": -11.133}}, "mechanism": "dissociative: the bond breaks before the new group binds", "lowest_path_found": [{"point": "the reactants' complex", "molecules": "BSiH₇O₄ + H₂PO₄⁻ + 4 H₂O", "free_energy_at_25_C_kJ_per_mol": {"ωB97M-V": -19.5, "PBE0-D3(BJ)": -28.2, "r²SCAN-D4": -30.2, "LC-ωPBE-D3(BJ)": -20.7, "ωB97M-V in C-PCM": -34.6}, "energy_without_thermal_terms_by_ωB97M-V_kJ_per_mol": -84.8, "centre": "B2", "centre's_charge": 0.89, "centre's_neighbours": [{"atoms": "B2–O5", "group": "O(Si), which leaves", "length_ang": 1.449, "bond_order": 0.82, "charge": -0.9, "hydrogen_bonds_accepted": 0}, {"atoms": "B2–O1", "group": "OH", "length_ang": 1.445, "bond_order": 0.83, "charge": -0.76, "hydrogen_bonds_accepted": 1, "angle_from_the_leaving_atom": 113}, {"atoms": "B2–O3", "group": "OH₂", "length_ang": 1.557, "bond_order": 0.6, "charge": -0.63, "hydrogen_bonds_accepted": 0, "angle_from_the_leaving_atom": 105}, {"atoms": "B2–O4", "group": "OH", "length_ang": 1.464, "bond_order": 0.78, "charge": -0.75, "hydrogen_bonds_accepted": 1, "angle_from_the_leaving_atom": 114}]}, {"point": "saddle 1", "what": "Between the two ends of its descents, B2–O5 breaks, H25 moves from O3 to O10 and H26 moves from O11 to O5.", "unstable_mode_per_cm": "669i", "that_mode_mostly_changes": ["O5–H26", "O11–H26"], "free_energy_at_25_C_kJ_per_mol": {"ωB97M-V": -0.5, "PBE0-D3(BJ)": -10.8, "r²SCAN-D4": -13.9, "LC-ωPBE-D3(BJ)": -3.3, "ωB97M-V in C-PCM": -11.4}, "energy_without_thermal_terms_by_ωB97M-V_kJ_per_mol": -52.0, "centre": "B2", "centre's_charge": 0.88, "centre's_neighbours": [{"atoms": "B2–O5", "group": "OH(Si), which leaves", "length_ang": 1.596, "bond_order": 0.56, "charge": -0.83, "hydrogen_bonds_accepted": 0}, {"atoms": "B2–O1", "group": "OH", "length_ang": 1.428, "bond_order": 0.88, "charge": -0.82, "hydrogen_bonds_accepted": 0, "angle_from_the_leaving_atom": 109}, {"atoms": "B2–O3", "group": "OH", "length_ang": 1.469, "bond_order": 0.77, "charge": -0.76, "hydrogen_bonds_accepted": 1, "angle_from_the_leaving_atom": 105}, {"atoms": "B2–O4", "group": "OH", "length_ang": 1.448, "bond_order": 0.83, "charge": -0.79, "hydrogen_bonds_accepted": 0, "angle_from_the_leaving_atom": 107}], "other_changing_bonds": [{"atoms": "O3–H25", "length_ang": 1.479, "bond_order": 0.21}, {"atoms": "O5–H26", "length_ang": 1.2, "bond_order": 0.41}, {"atoms": "O10–H25", "length_ang": 1.044, "bond_order": 0.62}, {"atoms": "O11–H26", "length_ang": 1.208, "bond_order": 0.42}]}, {"point": "intermediate 1", "what": "an intermediate with the bond broken and nothing in its place", "molecules": "H₂PO₄⁻ + BH₃O₃ + SiH₄O + 4 H₂O", "free_energy_at_25_C_kJ_per_mol": {"ωB97M-V": -36.8, "PBE0-D3(BJ)": -47.6, "r²SCAN-D4": -47.9, "LC-ωPBE-D3(BJ)": -35.3, "ωB97M-V in C-PCM": -51.2}, "energy_without_thermal_terms_by_ωB97M-V_kJ_per_mol": -96.9, "centre": "B2", "centre's_charge": 0.96, "centre's_neighbours": [{"atoms": "B2–O5", "group": "OH(Si), which leaves", "length_ang": 5.013, "bond_order": 0, "charge": -0.92, "hydrogen_bonds_accepted": 1}, {"atoms": "B2–O1", "group": "OH", "length_ang": 1.381, "bond_order": 0.98, "charge": -0.75, "hydrogen_bonds_accepted": 0, "angle_from_the_leaving_atom": 132}, {"atoms": "B2–O3", "group": "OH", "length_ang": 1.374, "bond_order": 0.99, "charge": -0.77, "hydrogen_bonds_accepted": 1, "angle_from_the_leaving_atom": 30}, {"atoms": "B2–O4", "group": "OH", "length_ang": 1.364, "bond_order": 1.03, "charge": -0.77, "hydrogen_bonds_accepted": 0, "angle_from_the_leaving_atom": 105}]}, {"point": "saddle 2", "what": "Between the two ends of its descents, B2–O14 forms.", "unstable_mode_per_cm": "233i", "that_mode_mostly_changes": ["B2–O14"], "free_energy_at_25_C_kJ_per_mol": {"ωB97M-V": 4.6, "PBE0-D3(BJ)": -0.4, "r²SCAN-D4": -3.2, "LC-ωPBE-D3(BJ)": 10.9, "ωB97M-V in C-PCM": -8.2}, "energy_without_thermal_terms_by_ωB97M-V_kJ_per_mol": -64.6, "centre": "B2", "centre's_charge": 0.93, "centre's_neighbours": [{"atoms": "B2–O5", "group": "OH(Si), which leaves", "length_ang": 3.881, "bond_order": 0, "charge": -0.91, "hydrogen_bonds_accepted": 1}, {"atoms": "B2–O1", "group": "OH", "length_ang": 1.398, "bond_order": 0.93, "charge": -0.77, "hydrogen_bonds_accepted": 0, "angle_from_the_leaving_atom": 95}, {"atoms": "B2–O3", "group": "OH", "length_ang": 1.39, "bond_order": 0.95, "charge": -0.78, "hydrogen_bonds_accepted": 0, "angle_from_the_leaving_atom": 67}, {"atoms": "B2–O4", "group": "OH", "length_ang": 1.417, "bond_order": 0.87, "charge": -0.73, "hydrogen_bonds_accepted": 1, "angle_from_the_leaving_atom": 135}, {"atoms": "B2–O14", "group": "OH₂", "length_ang": 1.993, "bond_order": 0.28, "charge": -0.72, "hydrogen_bonds_accepted": 0, "angle_from_the_leaving_atom": 43}]}, {"point": "the products' complex", "molecules": "BH₅O₄ + H₂PO₄⁻ + SiH₄O + 3 H₂O", "free_energy_at_25_C_kJ_per_mol": {"ωB97M-V": 0.9, "PBE0-D3(BJ)": -8.0, "r²SCAN-D4": -10.5, "LC-ωPBE-D3(BJ)": 1.3, "ωB97M-V in C-PCM": -4.5}, "energy_without_thermal_terms_by_ωB97M-V_kJ_per_mol": -69.8, "centre": "B2", "centre's_charge": 0.91, "centre's_neighbours": [{"atoms": "B2–O5", "group": "OH(Si), which leaves", "length_ang": 3.473, "bond_order": 0, "charge": -0.89, "hydrogen_bonds_accepted": 2}, {"atoms": "B2–O1", "group": "OH", "length_ang": 1.43, "bond_order": 0.88, "charge": -0.8, "hydrogen_bonds_accepted": 0}, {"atoms": "B2–O3", "group": "OH", "length_ang": 1.454, "bond_order": 0.8, "charge": -0.76, "hydrogen_bonds_accepted": 1}, {"atoms": "B2–O4", "group": "OH", "length_ang": 1.452, "bond_order": 0.81, "charge": -0.75, "hydrogen_bonds_accepted": 1}, {"atoms": "B2–O14", "group": "OH₂", "length_ang": 1.604, "bond_order": 0.54, "charge": -0.65, "hydrogen_bonds_accepted": 0}]}], "barrier": {"at_25_C_kJ_per_mol": {"ωB97M-V": 41.4, "PBE0-D3(BJ)": 47.1, "r²SCAN-D4": 44.7, "LC-ωPBE-D3(BJ)": 46.2, "ωB97M-V in C-PCM": 46.7}, "range_over_the_methods_kJ_per_mol": 5.7, "that_range_as_percent_of_ωB97M-V's_barrier": 14, "by_ωB97M-V_it_runs": "from intermediate 1 to saddle 2", "its_parts_by_ωB97M-V_kJ_per_mol": {"energy_in_a_vacuum": 52.8, "the_continuum": -20.5, "zero_point_energy": 3.1, "thermal_enthalpy": -4.2, "minus_T_times_entropy": 10.2}, "the_same_rise_by_the_structures'_B3LYP-D4_kJ_per_mol": 44.3}, "rates": [{"celsius": 25, "barrier_by_ωB97M-V_kJ_per_mol": 41.4, "log10_of_the_rate_per_second_with_1_mol_per_L_of_etchant": {"ωB97M-V": 5.5, "PBE0-D3(BJ)": 4.5, "r²SCAN-D4": 5.0, "LC-ωPBE-D3(BJ)": 4.7, "ωB97M-V in C-PCM": 4.6}, "log10_of_the_dilute_rate_constant_from_the_separate_reactants_by_ωB97M-V_L_per_mol_s": "so high that the reactants' meeting would limit it"}, {"celsius": 80, "barrier_by_ωB97M-V_kJ_per_mol": 42.7, "log10_of_the_rate_per_second_with_1_mol_per_L_of_etchant": {"ωB97M-V": 6.6, "PBE0-D3(BJ)": 5.7, "r²SCAN-D4": 6.1, "LC-ωPBE-D3(BJ)": 5.8, "ωB97M-V in C-PCM": 5.7}}, {"celsius": 160, "barrier_by_ωB97M-V_kJ_per_mol": 44.4, "log10_of_the_rate_per_second_with_1_mol_per_L_of_etchant": {"ωB97M-V": 7.6, "PBE0-D3(BJ)": 6.9, "r²SCAN-D4": 7.2, "LC-ωPBE-D3(BJ)": 7.0, "ωB97M-V in C-PCM": 6.9}}], "net_reaction": {"about": "That bond's reaction with the neutral reagent, between separate molecules in the continuum with no explicit water, each at 1 mol/L but for water, which is pure. Against eight measured equilibria, ωB97M-V's net reactions are 28 kJ/mol (109%) too favourable for the four in which HF replaces a borate's OH, and 6 (47%) off on average for the rest.", "smiles": "O + O[B-](O)(O)O[SiH3] >> O[B-](O)(O)O + O[SiH3]", "free_energy_at_25_C_kJ_per_mol": {"ωB97M-V": 7.0, "PBE0-D3(BJ)": 5.8, "r²SCAN-D4": 7.7, "LC-ωPBE-D3(BJ)": 6.3, "CCSD(T)": 7.4, "ωB97M-V in C-PCM": 11.4}, "energy_without_thermal_terms_by_ωB97M-V_kJ_per_mol": 20.9}, "starts_in_the_search": 9943, "series": ["B⁻–OSiH₃, with OH or F on the centre, in which what changes is the number of F groups on the centre", "[B(OH)₃–OSiH₃]⁻ with each etchant"], "structures_ang": {"the separate cluster": ["O 1.866 -0.916 0.755", "B 0.520 -0.709 0.184", "O 0.493 -0.813 -1.287", "O -0.373 -1.738 0.744", "O 0.063 0.669 0.531", "Si -1.081 1.557 -0.217", "H 2.458 -0.204 0.475", "H 0.748 -1.704 -1.563", "H -0.319 -1.740 1.709", "H -2.317 0.776 -0.502", "H -0.611 2.137 -1.506", "H -1.446 2.687 0.677"], "the reactants' complex": ["O -2.001 1.235 1.397", "B -0.998 1.433 0.375", "O -1.231 0.389 -0.757", "O 0.330 1.156 0.926", "O -1.095 2.720 -0.283", "Si 0.089 3.835 -0.488", "O -1.925 -1.393 2.230", "O 1.286 -3.080 1.288", "P 0.928 -2.276 -0.042", "O -0.567 -2.000 -0.083", "O 1.700 -0.886 0.068", "O 1.508 -3.047 -1.191", "O 0.244 0.737 -2.868", "O 1.332 -1.666 -3.509", "O 0.422 -1.869 3.481", "H -2.865 1.571 1.119", "H -0.661 0.562 -1.582", "H 0.356 1.284 1.885", "H 0.639 4.314 0.807", "H -0.515 4.986 -1.203", "H 1.214 3.306 -1.305", "H -2.035 -0.433 2.028", "H -1.502 -1.733 1.407", "H 0.990 -2.625 2.136", "H -1.016 -0.570 -0.477", "H 1.163 -0.113 0.439", "H 0.652 -0.140 -3.104", "H 0.992 1.320 -2.665", "H 0.748 -2.162 -4.102", "H 1.391 -2.216 -2.682", "H -0.473 -1.602 3.136", "H 0.900 -1.037 3.621"], "saddle 1": ["O -1.699 1.271 -2.265", "B -1.300 1.469 -0.909", "O -1.830 0.443 0.000", "O -1.626 2.824 -0.516", "O 0.287 1.324 -0.809", "Si 1.318 2.631 -0.874", "O 1.332 -0.277 2.415", "O 0.939 -3.312 0.259", "P 0.433 -2.143 -0.671", "O -1.094 -1.946 -0.336", "O 1.170 -0.845 -0.251", "O 0.654 -2.547 -2.094", "O -1.068 1.043 2.588", "O -0.583 -0.815 -3.790", "O 0.717 -2.904 2.833", "H -1.290 0.491 -2.695", "H -1.598 0.648 0.938", "H -1.594 2.941 0.443", "H 2.684 2.063 -0.968", "H 1.218 3.460 0.349", "H 1.031 3.457 -2.068", "H 2.186 0.100 2.676", "H 1.388 -0.446 1.443", "H 0.819 -3.170 1.255", "H -1.407 -0.957 -0.211", "H 0.713 0.230 -0.559", "H -0.160 0.656 2.592", "H -0.935 2.001 2.652", "H -1.307 -1.300 -4.212", "H -0.133 -1.483 -3.213", "H -0.200 -2.968 3.143", "H 0.934 -1.939 2.856"], "intermediate 1": ["O -0.625 4.468 -0.888", "B -0.619 3.235 -0.267", "O -1.620 2.342 -0.566", "O 0.407 3.008 0.604", "O -2.074 -1.304 -1.818", "Si -1.393 -2.778 -2.137", "O 2.781 0.000 3.142", "O -0.466 -1.720 2.106", "P -0.187 -0.526 1.108", "O -1.506 -0.141 0.471", "O 0.528 0.619 1.790", "O 0.768 -1.195 0.023", "O -1.026 0.998 -3.019", "O 1.420 0.499 -1.878", "O 1.638 -2.441 3.495", "H -1.372 4.575 -1.495", "H -1.447 0.151 -2.749", "H 0.419 2.114 1.039", "H -2.250 -3.435 -3.154", "H -1.340 -3.614 -0.912", "H -0.023 -2.639 -2.691", "H 1.997 0.293 2.607", "H 3.526 -0.003 2.522", "H 0.327 -2.019 2.660", "H -1.565 1.457 -0.118", "H -1.877 -0.881 -0.928", "H 0.568 0.708 -2.342", "H -1.317 1.617 -2.320", "H 1.044 -0.553 -0.708", "H 1.684 1.332 -1.456", "H 1.440 -2.568 4.435", "H 2.160 -1.598 3.447"], "saddle 2": ["O -3.354 -2.184 0.560", "B -2.075 -1.981 0.035", "O -1.914 -0.969 -0.905", "O -1.269 -3.137 -0.109", "O -1.604 1.519 1.647", "Si -2.553 2.236 0.494", "O 4.040 1.278 -1.622", "O 1.465 -0.931 0.933", "P 1.779 -1.329 -0.496", "O 1.289 -2.818 -0.768", "O 0.820 -0.494 -1.482", "O 3.212 -1.219 -0.925", "O 1.407 2.066 -1.304", "O -1.155 -1.208 1.625", "O 1.035 1.671 1.419", "H -3.889 -1.378 0.531", "H -0.985 -0.817 -1.170", "H -1.447 -3.808 0.567", "H -3.808 1.454 0.417", "H -1.874 2.259 -0.824", "H -2.877 3.634 0.881", "H 0.987 0.504 -1.450", "H 3.795 0.343 -1.400", "H 1.270 0.708 1.307", "H 0.336 -2.984 -0.502", "H 4.334 1.251 -2.545", "H 2.375 1.936 -1.454", "H 1.316 2.132 -0.327", "H -1.436 -0.267 1.697", "H -0.187 -1.147 1.414", "H 1.585 2.008 2.142", "H -0.617 1.669 1.614"], "the products' complex": ["O -2.902 -1.306 0.803", "B -1.717 -1.374 0.006", "O -1.380 -0.102 -0.612", "O -1.763 -2.431 -0.989", "O -0.550 1.733 1.030", "Si -0.965 3.325 0.845", "O -0.389 -0.111 3.036", "O 1.717 -1.678 -0.303", "P 1.634 -1.771 -1.821", "O 0.559 -2.878 -2.224", "O 0.904 -0.440 -2.361", "O 2.908 -2.038 -2.548", "O 2.181 1.794 -1.775", "O -0.521 -1.784 0.992", "O 2.132 0.844 0.760", "H -2.907 -0.530 1.381", "H -0.655 -0.175 -1.264", "H -2.071 -3.265 -0.604", "H -0.235 4.077 1.891", "H -2.427 3.517 1.017", "H -0.572 3.820 -0.499", "H 1.419 0.411 -2.197", "H -1.181 -0.147 3.594", "H 2.005 -0.079 0.433", "H -0.331 -2.759 -1.773", "H -0.497 0.694 2.477", "H 3.080 1.839 -2.134", "H 2.288 1.557 -0.815", "H -0.464 -1.191 1.803", "H 0.383 -1.756 0.522", "H 1.225 1.162 0.952", "H -0.908 1.044 0.375"]}, "run_times": ["search by a learned potential (OrbMol-v2) plus a model of solvation (32 atoms): 842 s on 32 vCPUs (Intel Xeon).", "convergence of saddles, with the descents to their ends, by B3LYP-D4 in C-PCM water, in PySCF, 2 runs (32 atoms): 802 to 810 s each on 16 vCPUs (AMD EPYC).", "relaxation of the lowest candidates by B3LYP-D4 in C-PCM water, in PySCF, 3 runs (32 atoms): 493 to 719 s each on 16 vCPUs (AMD EPYC, Intel Xeon).", "vibrations by B3LYP-D4 in C-PCM water, in PySCF, 5 runs (32 atoms): 802 to 1,129 s each on 32 vCPUs (AMD EPYC, Intel Xeon).", "search by a learned potential (OrbMol-v2) plus a model of solvation, 2 runs (12 to 20 atoms): 84 to 636 s each on 16 vCPUs (Intel Xeon).", "relaxation of the lowest candidates by B3LYP-D4 in C-PCM water, in PySCF, 4 runs (3 to 12 atoms): 17 to 126 s each on 4 vCPUs (AMD EPYC, Intel Xeon).", "vibrations by B3LYP-D4 in C-PCM water, in PySCF, 4 runs (3 to 12 atoms): 7 to 203 s each on 4 vCPUs (AMD EPYC).", "relaxation of the lowest candidates by B3LYP-D4 in C-PCM water, in PySCF (20 atoms): 182 s on 8 vCPUs (AMD EPYC).", "vibrations by B3LYP-D4 in C-PCM water, in PySCF (20 atoms): 343 s on 16 vCPUs (AMD EPYC).", "search by a learned potential (OrbMol-v2) plus a model of solvation, 3 runs (3 to 9 atoms): 10 to 204 s each on 4 vCPUs (AMD EPYC).", "def2-TZVPD single points in PySCF, in four functionals in SMD water, and in ωB97M-V also in C-PCM and a vacuum, 5 runs (32 atoms): 1,077 to 1,198 s each on 8 vCPUs (Intel Xeon).", "def2-TZVPD single points in PySCF, in four functionals in SMD water, and in ωB97M-V also in C-PCM and a vacuum, 5 runs (3 to 20 atoms): 18 to 464 s each on 4 vCPUs (AMD EPYC, Intel Xeon)."]}